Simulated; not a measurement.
{"material": "amorphous Al₃O₃N", "defect": "O vacancy", "method": "These results are calculated by density functional theory, in the hybrid HSE06 unless a key names another functional. The film is modelled by 6 periodic cells, with no surface, which were chosen from 12 for a low energy and a wide gap. First the learned potential PET-MAD-S 1.6 quenched them from the melt at about 60 K/ps, with springs to keep hot anions from pairing. r²SCAN then aged each by keeping whichever of over 100 local disturbances lowered it, and r²SCAN+rVV10 relaxed it to zero stress. Plain r²SCAN then relaxed its atoms once more. Each site is a random O atom of a cell. The film only relaxes about the defect, and isn't melted or annealed with it. The search can move the defect by a bond or more, and to another place at each charge. Our plane-wave PAW DFT code relaxed each charge at fixed volume and spin, first in r²SCAN (500 eV) from distorted starts and from the neighbouring charges' structures, and then in HSE06 (450 eV) from the best of those, at the k-point (¼, ¼, ¼), with Γ too for the band edges. Spin–orbit coupling and zero-point motion are left out. Charged cells have Kumagai and Oba's correction, and vertical levels that of Gake et al., both in our own code, with the film's dielectric constants from perturbation theory in r²SCAN, at Γ in one to three of its cells.", "known_error": "In our tests, mostly on vacancies, H and main-group guests in oxides and nitrides, a site's thermodynamic level in HSE06 moved by 0.05 eV in VASP at the same structures (root mean square), by 0.2 in a cell four times as large, and by 0.2 with 60% more starts, which moved a mean of six sites by 0.1. Most hardly moved, and a few by 1 eV or more. Those starts moved HSE06's vertical levels by 0.4 eV, and formation energies in both HSE06 and r²SCAN by 0.2, apart from two sites in Si₃N₄. Where we compared them, HSE06's gaps of such cells lay from about 1.5 eV under measured ones (SiO₂ and AlN) to about 1 over (Nb₂O₅), so whether a level near an edge is in a real film's gap isn't settled.", "check_against_measurements": "We found no measured level of an identified defect in an amorphous nitride. In HSE06, eleven vertical levels in amorphous oxides were 0.9 eV from measured absorption, photoemission and detrapping energies (root mean square), which misses our bar of 0.6, though an absorption also has the attraction that these leave out. The error in a change was 1.2 eV, against 2.1 for predicting none. HSE06's thermodynamic levels in two silicate glasses failed against redox potentials in melts: under 80% of pairs were in order, and changes were worse than predicting none. A melt compensates each charge and these cells don't, and the errors follow the defect's charge, by about 1 eV for each unit.", "definitions": "A level is the Fermi level at which two relaxed charges are equal in energy, whatever barrier lies between them. A vertical level keeps the atoms of its first charge, and has no attraction between electron and hole. Each method's edges are its own highest filled and lowest empty levels of the same cell with nothing added. They can be tail states, and they and the film's own traps can lie on the miscoordinated atoms that a fast quench leaves. U is the level at which a charge gains an electron less that at which it loses one. It is given only at sites where every carrier is on or beside the defect, so its mean needn't be the difference of the mean levels. A carrier counts as spread if under about half of it lies in a sphere of 15 atoms' volume. So small a cell can't hold a shallow, hydrogen-like state. A state with no unpaired electron is spin-restricted. Each method has its own state of each charge, which is the lowest that it found, except that one with a spread carrier has to be 0.7 eV lower to count, and one with a carrier trapped elsewhere 0.5 eV. Charges that weren't tried can be lower, as the film itself can trap further carriers. A bond is any contact within 0.45 Å of the covalent radii's sum that no third atom bridges at over 80°. Formation energies have the Fermi level at the method's own valence edge, and exchange atoms with O₂ molecules. They leave out what the glass itself gained, where undoing the defect shows a gain. That as first relaxed is of the vacancy where it was made, with no search. An atom's spin or share is that in its Voronoi cell.", "charges_tried": ["+2", "+1", "0", "−1", "−2"], "site": "3 of 6", "place_angstrom": [2.15, 3.59, 2.28], "bonds_of_the_O_that_was_there_in_r2scan": "Al at 1.74, Al at 1.77, Al at 2.14 Å", "the_host_cells_atoms_by_number_of_bonds_in_r2scan": {"Al": {"4": 30, "5": 18}, "N": {"4": 16}, "O": {"2": 2, "3": 42, "4": 4}}, "structure_before_relaxing_made_from_the_r2scan_host": {"lattice_angstrom": [[10.847, -0.147, 0.051], [-0.147, 10.408, 0.004], [0.052, 0.003, 10.588]], "positions_angstrom": {"Al1": [5.86, 2.33, 2.82], "Al2": [1.14, 2.17, 2.41], "Al3": [4.69, 9.88, 2.21], "Al4": [3.04, 9.25, 5.79], "Al5": [9.18, 1.27, 5.56], "Al6": [9.52, 7.9, 7.76], "Al7": [4.68, 2.75, 0.03], "Al8": [5.92, 0.43, 5.23], "Al9": [10.06, 4.05, 5.0], "Al10": [2.42, 0.37, 0.4], "Al11": [1.99, 4.56, 0.81], "Al12": [1.47, 9.47, 2.86], "Al13": [9.42, 0.14, 8.49], "Al14": [7.47, 4.76, 3.58], "Al15": [8.58, 6.96, 5.3], "Al16": [4.9, 5.18, 2.05], "Al17": [6.89, 4.05, 8.96], "Al18": [5.64, 7.98, 4.81], "Al19": [2.44, 7.37, 8.73], "Al20": [6.34, 5.87, 6.72], "Al21": [0.89, 0.47, 5.05], "Al22": [10.2, 4.46, 2.13], "Al23": [5.68, 1.52, 8.08], "Al24": [4.37, 9.82, 9.83], "Al25": [8.96, 5.16, 7.71], "Al26": [10.89, 2.48, 7.29], "Al27": [6.15, 7.39, 1.9], "Al28": [7.28, 9.1, 10.59], "Al29": [8.81, 2.18, 2.23], "Al30": [2.03, 5.33, 3.52], "Al31": [9.88, 5.41, 10.22], "Al32": [7.65, 1.55, 0.05], "Al33": [7.11, 3.13, 5.82], "Al34": [10.86, 2.39, 10.4], "Al35": [1.05, 7.64, 5.66], "Al36": [4.49, 4.1, 4.77], "Al37": [3.51, 6.43, 6.39], "Al38": [8.67, 9.84, 3.88], "Al39": [9.2, 7.65, 2.17], "Al40": [1.35, 4.98, 6.85], "Al41": [6.47, 8.73, 7.71], "Al42": [3.14, 1.87, 6.47], "Al43": [3.14, 7.53, 0.86], "Al44": [1.42, 9.88, 8.01], "Al45": [0.61, 7.22, 1.1], "Al46": [10.03, 10.27, 1.04], "Al47": [3.24, 3.97, 8.44], "Al48": [5.34, 6.79, 9.55], "N49": [9.84, 6.17, 1.33], "N50": [2.04, 6.25, 1.81], "N51": [10.41, 4.31, 6.87], "N52": [2.11, 8.34, 7.2], "N53": [4.8, 6.65, 0.9], "N54": [2.94, 9.36, 1.62], "N55": [2.71, 5.7, 8.02], "N56": [0.28, 4.31, 0.18], "N57": [7.26, 4.31, 7.17], "N58": [1.93, 5.99, 5.39], "N59": [0.84, 1.2, 0.79], "N60": [6.37, 2.37, 9.6], "N61": [6.18, 3.52, 4.22], "N62": [-0.07, 8.85, 1.8], "N63": [8.71, -0.05, 10.26], "N64": [1.57, 9.09, 4.64], "O65": [4.05, 1.11, 0.27], "O66": [1.88, 3.29, 7.37], "O67": [5.08, 3.45, 1.61], "O68": [7.68, 0.53, 4.61], "O69": [6.18, 9.21, 5.92], "O70": [4.01, 10.74, 5.91], "O71": [8.46, 3.96, 2.39], "O72": [9.21, 0.36, 2.44], "O73": [1.53, 0.82, 3.41], "O74": [4.01, 7.81, 5.34], "O75": [1.78, 0.65, 6.67], "O76": [6.71, 6.66, 5.12], "O77": [5.5, 5.04, 9.3], "O78": [10.02, 6.49, 8.78], "O79": [7.69, 8.11, 1.38], "O80": [3.37, 2.87, 5.1], "O81": [7.11, 1.71, 1.76], "O82": [9.13, 1.43, 7.29], "O83": [5.59, 9.62, 0.63], "O84": [3.95, 8.03, 9.59], "O85": [6.5, 5.83, 2.6], "O86": [10.93, 1.62, 8.85], "O87": [5.53, 8.53, 3.12], "O88": [6.33, 1.68, 6.46], "O89": [3.89, 5.17, 3.5], "O90": [9.89, 10.2, 5.06], "O91": [8.23, 9.2, 7.74], "O92": [0.24, 4.96, 3.65], "O93": [4.14, 2.42, 7.94], "O94": [1.62, 7.53, 10.26], "O95": [5.42, 7.16, 7.59], "O96": [10.42, 2.67, 2.74], "O97": [10.18, 7.5, 6.08], "O98": [-0.25, 9.47, 8.3], "O99": [6.72, 7.94, 9.44], "O100": [3.24, 3.76, 10.23], "O101": [8.67, 2.87, 5.01], "O102": [8.14, 6.7, 7.09], "O103": [2.55, 10.19, 9.34], "O104": [8.51, 4.61, 9.43], "O105": [8.79, 5.36, 4.62], "O106": [0.13, 2.18, 5.47], "O107": [5.47, 10.18, 8.47], "O108": [4.74, 5.15, 6.16], "O109": [8.63, 8.07, 3.82], "O110": [5.2, 0.76, 3.4], "O111": [9.16, 2.33, 0.44]}}, "gap_in_hse06_ev": 4.9, "gap_in_r2scan_ev": 3.96, "levels": [{"charges": "+2/+1", "above_valence_edge_in_hse06_ev": 3.84, "below_conduction_edge_in_hse06_ev": 1.06, "above_valence_edge_in_r2scan_ev": 3.15}, {"charges": "+1/0", "above_valence_edge_in_hse06_ev": 3.09, "below_conduction_edge_in_hse06_ev": 1.81, "above_valence_edge_in_r2scan_ev": 2.47}, {"charges": "0/−1", "above_valence_edge_in_hse06_ev": 4.49, "below_conduction_edge_in_hse06_ev": 0.41, "above_valence_edge_in_r2scan_ev": 3.7}, {"charges": "−1/−2", "above_valence_edge_in_hse06_ev": 4.39, "below_conduction_edge_in_hse06_ev": 0.51, "above_valence_edge_in_r2scan_ev": 3.72}, {"charges": "+2/0", "above_valence_edge_in_hse06_ev": 3.46, "below_conduction_edge_in_hse06_ev": 1.43, "above_valence_edge_in_r2scan_ev": 2.81}, {"charges": "0/−2", "above_valence_edge_in_hse06_ev": 4.44, "below_conduction_edge_in_hse06_ev": 0.46, "above_valence_edge_in_r2scan_ev": 3.71}], "vertical_levels": [{"from_charge": "+1", "to_charge": "+2", "above_valence_edge_in_hse06_ev": 0.98, "below_conduction_edge_in_hse06_ev": 3.92}, {"from_charge": "+1", "to_charge": "0", "above_valence_edge_in_hse06_ev": 4.48, "below_conduction_edge_in_hse06_ev": 0.42}, {"from_charge": "0", "to_charge": "+1", "above_valence_edge_in_hse06_ev": 1.57, "below_conduction_edge_in_hse06_ev": 3.33}, {"from_charge": "−1", "to_charge": "0", "above_valence_edge_in_hse06_ev": 2.98, "below_conduction_edge_in_hse06_ev": 1.91}, {"from_charge": "−1", "to_charge": "−2", "above_valence_edge_in_hse06_ev": 5.75, "below_conduction_edge_in_hse06_ev": -0.85, "notes_on_hse06": ["Here it lies within the conduction band."]}, {"from_charge": "−2", "to_charge": "−1", "above_valence_edge_in_hse06_ev": 3.24, "below_conduction_edge_in_hse06_ev": 1.66}], "u_by_charge_in_hse06_ev": {"+1": -0.75, "0": 1.41, "−1": -0.11}, "neutral_formation_energy_as_first_relaxed_in_hse06_ev": 5.82, "neutral_formation_energy_as_first_relaxed_in_r2scan_ev": 6.11, "states_in_hse06": [{"charge": "+2", "unpaired_electrons": 0, "lowest_of_the_charges_tried_at_fermi_levels": "below 3.46 eV", "formation_energy_in_hse06_ev": -1.25, "formation_energy_in_r2scan_ev": 0.39, "correction_included_in_hse06_ev": 0.58, "O_atoms_that_moved_over_1.2_angstrom_and_may_have_moved_the_defect": 2, "unpaired_electrons_tried_in_either_method": [0], "starts": {"HSE06": 1, "r²SCAN": 12}, "largest_force_ev_per_angstrom": 0.032, "relaxed_positions_of_atoms_that_moved_over_0.15_angstrom": {"Al2": [1.08, 2.31, 2.57], "Al5": [9.04, 1.04, 5.65], "Al9": [10.0, 3.66, 4.97], "Al14": [7.41, 4.91, 3.66], "Al15": [8.71, 6.83, 5.25], "Al16": [5.03, 5.21, 1.97], "Al22": [9.8, 4.27, 1.64], "Al29": [8.71, 2.22, 2.72], "Al30": [2.31, 5.41, 3.42], "Al31": [10.01, 5.5, 10.03], "Al32": [7.75, 1.72, 0.23], "Al38": [8.76, 9.71, 3.89], "Al40": [1.3, 4.87, 6.74], "Al46": [10.04, 10.38, 1.15], "N51": [10.38, 4.19, 6.77], "N58": [1.82, 5.88, 5.22], "N59": [0.85, 1.34, 0.91], "N63": [8.75, 0.11, 10.38], "O68": [7.66, 0.27, 4.65], "O71": [8.25, 3.96, 2.44], "O72": [9.38, 0.51, 2.65], "O76": [6.79, 6.48, 5.01], "O77": [5.63, 5.06, 9.38], "O78": [10.12, 6.49, 8.6], "O81": [7.16, 1.68, 1.91], "O85": [6.59, 5.92, 2.5], "O89": [4.06, 5.21, 3.47], "O90": [9.9, 10.08, 5.17], "O92": [-0.39, 3.3, 3.05], "O96": [12.91, 3.63, 2.47], "O101": [8.56, 2.58, 4.81], "O105": [9.0, 5.22, 4.55], "O111": [9.28, 2.54, 0.76]}}, {"charge": "+1", "unpaired_electrons": 1, "carriers": "on or beside the defect", "formation_energy_in_hse06_ev": 2.59, "formation_energy_in_r2scan_ev": 3.54, "correction_included_in_hse06_ev": 0.12, "O_atoms_that_moved_over_1.2_angstrom_and_may_have_moved_the_defect": 1, "atoms_with_most_spin": [{"atom": "Al2", "spin": 0.35, "from_where_the_vacancy_was_made_angstrom": 1.8, "bonds": "O at 1.72, O at 1.74, N at 1.91 Å"}, {"atom": "Al29", "spin": 0.2, "from_where_the_vacancy_was_made_angstrom": 4.4, "bonds": "O at 1.76, O at 1.80, O at 1.80, O at 1.81 Å"}], "unpaired_electrons_tried_in_either_method": [1], "starts": {"HSE06": 1, "r²SCAN": 26}, "largest_force_ev_per_angstrom": 0.031, "relaxed_positions_of_atoms_that_moved_over_0.15_angstrom": {"Al47": [3.65, 4.21, 8.5], "O71": [8.68, 3.86, 2.52], "O77": [5.34, 4.99, 9.11], "O85": [6.59, 5.73, 2.51], "O92": [0.27, 4.61, 3.6], "O96": [12.99, 3.39, 2.28]}}, {"charge": "0", "unpaired_electrons": 0, "carriers": "on or beside the defect", "lowest_of_the_charges_tried_at_fermi_levels": "above 3.46 eV and below 4.44 eV", "formation_energy_in_hse06_ev": 5.68, "formation_energy_in_r2scan_ev": 6.01, "O_atoms_that_moved_over_1.2_angstrom_and_may_have_moved_the_defect": 1, "shortest_new_or_shortened_unbridged_contacts_between_the_films_cations": ["Al2–Al29 at 2.73 Å", "Al2–Al22 at 2.81 Å"], "other_minima": [{"uncorrected_energy_over_this_in_hse06_ev": 0.14, "unpaired_electrons": 0}], "unpaired_electrons_tried_in_either_method": [0, 2], "starts": {"HSE06": 2, "r²SCAN": 33}, "largest_force_ev_per_angstrom": 0.037, "relaxed_positions_of_atoms_that_moved_over_0.15_angstrom": {"Al2": [0.85, 2.22, 2.43], "Al29": [8.98, 2.17, 2.22], "O71": [8.59, 3.91, 2.47], "O92": [0.23, 4.76, 3.63], "O96": [12.9, 3.4, 2.33]}}, {"charge": "−1", "unpaired_electrons": 1, "carriers": "on or beside the defect", "formation_energy_in_hse06_ev": 10.17, "formation_energy_in_r2scan_ev": 9.7, "correction_included_in_hse06_ev": 0.28, "shortest_new_or_shortened_unbridged_contacts_between_the_films_cations": ["Al2–Al11 at 2.65 Å"], "atoms_with_most_spin": [{"atom": "Al11", "spin": 0.36, "from_where_the_vacancy_was_made_angstrom": 1.6, "bonds": "O at 1.82, N at 1.89, Al at 2.65 Å"}, {"atom": "Al2", "spin": 0.14, "from_where_the_vacancy_was_made_angstrom": 1.8, "bonds": "O at 1.73, O at 1.75, N at 1.92, Al at 2.65 Å"}, {"atom": "Al16", "spin": 0.13, "from_where_the_vacancy_was_made_angstrom": 2.9, "bonds": "O at 1.79, O at 1.82, N at 1.87, O at 1.91 Å"}], "unpaired_electrons_tried_in_either_method": [1], "starts": {"HSE06": 1, "r²SCAN": 32}, "largest_force_ev_per_angstrom": 0.035, "relaxed_positions_of_atoms_that_moved_over_0.15_angstrom": {"Al11": [2.13, 4.09, 0.83], "Al12": [1.54, 9.18, 2.91], "Al16": [4.63, 5.16, 1.98], "Al30": [1.97, 5.81, 3.72], "Al35": [1.03, 7.75, 5.81], "Al43": [3.08, 7.64, 1.1], "Al45": [0.59, 7.29, 1.25], "N50": [1.9, 7.19, 2.51], "N58": [1.89, 6.12, 5.55], "O85": [6.34, 5.74, 2.59], "O89": [3.7, 5.16, 3.51], "O94": [1.73, 7.37, 10.45], "O100": [3.29, 3.53, 10.08]}}, {"charge": "−2", "unpaired_electrons": 0, "carriers": "on or beside the defect", "lowest_of_the_charges_tried_at_fermi_levels": "above 4.44 eV", "formation_energy_in_hse06_ev": 14.56, "formation_energy_in_r2scan_ev": 13.43, "correction_included_in_hse06_ev": 0.88, "shortest_new_or_shortened_unbridged_contacts_between_the_films_cations": ["Al11–Al16 at 2.44 Å", "Al2–Al11 at 2.67 Å"], "unpaired_electrons_tried_in_either_method": [0], "starts": {"HSE06": 1, "r²SCAN": 28}, "largest_force_ev_per_angstrom": 0.016, "relaxed_positions_of_atoms_that_moved_over_0.15_angstrom": {"Al2": [1.23, 2.03, 2.24], "Al11": [2.12, 4.03, 0.7], "Al12": [1.5, 9.16, 2.92], "Al16": [4.04, 5.1, 1.76], "Al19": [2.43, 7.37, 8.9], "Al22": [10.35, 4.37, 2.1], "Al30": [1.94, 5.84, 3.75], "Al35": [1.02, 7.77, 5.85], "Al37": [3.51, 6.51, 6.55], "Al38": [8.79, 9.79, 3.79], "Al39": [8.9, 7.35, 2.23], "Al42": [3.22, 1.83, 6.34], "Al43": [3.08, 7.66, 1.11], "Al45": [0.52, 7.32, 1.3], "Al46": [9.93, 10.16, 1.06], "Al47": [3.28, 3.93, 8.3], "N50": [1.89, 7.21, 2.53], "N53": [4.77, 6.69, 1.06], "N54": [2.99, 9.51, 1.63], "N58": [1.86, 6.13, 5.58], "N59": [0.7, 1.0, 0.67], "N61": [6.19, 3.67, 4.18], "N62": [-0.32, 8.82, 1.91], "N64": [1.57, 9.14, 4.79], "O71": [8.59, 3.93, 2.46], "O73": [1.48, 0.69, 3.33], "O79": [7.65, 8.25, 1.38], "O80": [3.46, 2.82, 4.97], "O85": [7.28, 6.21, 2.57], "O89": [3.68, 5.22, 3.52], "O92": [0.4, 4.88, 3.63], "O93": [4.21, 2.43, 7.73], "O94": [1.68, 7.43, 10.49], "O96": [10.53, 2.61, 2.65], "O100": [3.29, 3.42, 9.96]}}]}